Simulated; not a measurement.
{"formula": "AgPb2TeO6", "space_group": "R3", "property": "band gap", "method": {"name": "HSE06, without phonons or spin–orbit coupling", "program": "dft", "known_error": "We have no test on such magnets, and in our tests on 44 magnetic insulators of 3d metals HSE06 missed the measured gap by 0.7 eV on average."}, "notes": ["The least direct gap is taken within one spin.", "Spin–orbit coupling, which is left out, may narrow or close this gap.", "In our tests on 186 insulators with lead, it took 0.3 eV off the gap in the median, and up to 1.4.", "HSE06's band edges were sought on its k-mesh, at points where the ground state's bands lie at or near their edges, and where its own levels pointed to a narrower gap. So a place that symmetry doesn't fix is usually taken from those bands, and is only rough.", "HSE06 with spin–orbit coupling isn't set up here for magnets.", "Coordinates of k are in the reciprocal axes of the conventional cell.", "The remaining notes are on the crystal's structure and ground state.", "Without a U, r²SCAN can turn an insulating oxide or halide with moments into a metal.", "r²SCAN can give a metal moments that are too large, or that the real one lacks, and can choose the wrong order."], "caution": "The crystal's structure or ground state is in some doubt; see the notes after the results.", "values": {"band_gap_eV": 0.41, "gap_type": "between opposite spins", "valence_top_at": "near k = (0.13, 0.25, 1.43)", "conduction_bottom_at": "Γ", "least_direct_gap_eV": 0.6, "least_direct_gap_at": "near k = (0, 0, 0.26)", "band_gap_with_spin_orbit_eV": null, "sizes_of_the_largest_moments_within_atomic_spheres_μB": {"O": 0.18, "Pb": 0.15}}, "structure": {"cell": {"a": 5.868, "c": 14.86}, "sites": [["Ag", "3a", 0, 0, 0], ["Pb", "3a", 0, 0, 0.2543], ["Pb", "3a", 0, 0, 0.7696], ["Te", "3a", 0, 0, 0.4772], ["O", "9b", -0.0231, 0.73, 0.3918], ["O", "9b", 0.0229, 0.4343, 0.2113]], "relaxed_in": "r²SCAN", "starting_structure": "a calculated one from the Alexandria database"}, "ground_state": {"method": "r²SCAN", "program": "dft", "energy_above_hull_meV_per_atom": 81, "band_gap_eV": 0.0, "band_gap_with_spin_orbit_eV": 0.0, "magnetic_order": "ferromagnetic", "kind_of_order_is_decided_in_this_method": false}, "notes_on_the_results": {"notes": ["The valence top is in the majority spin, and the conduction bottom in the other.", "The remaining notes are on the crystal's structure and ground state.", "The crystal's relaxation moved far from the starting structure.", "The magnetic order is undecided, since the lowest states are too close to rank with confidence."]}, "run_times": {"this_property": ["HSE06 single point with band energies, 4 runs (10 atoms, 100 k-points, spin-polarised): from 66 s to 3.2 min (both of those: bands at 7 k-points) on 16 vCPUs (Intel Xeon), summing to 7.4 min.", "PBEsol+U single point (10 atoms, 16 k-points, spin-polarised): 6 s on 4 vCPUs (Intel Xeon).", "HSE06 single point (10 atoms, 100 k-points, spin-polarised): 37 s on 16 vCPUs (Intel Xeon).", "Together these used 2.1 vCPU-hours."]}}